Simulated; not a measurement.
{"formula": "Ti10BBi6", "space_group": "P-31m", "property": "Bader charges", "method": {"name": "r²SCAN, with Bader's analysis of the density", "program": "our DFT code", "known_error": "In our tests on over 100 crystals, our DFT code's and VASP's mean charges of an element differed by 0.01 e in the median, and by about 0.3 e at most, in perchlorates, where our DFT code's match a calculation with all the electrons."}, "notes": ["Sites are numbered by element in the order of the structure's list, and are given only where an element's atoms differ by 0.05 e or more.", "A Bader charge is not an oxidation state: in a salt it's usually smaller, and in an alloy it also counts how the atoms share the space.", "Our own script averages the atoms' charges, and gives any maximum of the density on a bond between two like atoms of a non-metal or metalloid to those atoms.", "Electrons between the atoms, as in an electride, count as an atom's unless the density has a maximum there.", "The values leave out spin–orbit coupling.", "The remaining notes are on the crystal's structure and ground state.", "r²SCAN can give a metal moments that are too large, or that the real one lacks, and can choose the wrong order."], "structure": {"cell": {"a": 8.221, "c": 5.596}, "sites": [["Ti", "2c", "1/3", "2/3", 0], ["Ti", "2d", "1/3", "2/3", 0.5], ["Ti", "6k", 0.2236, 0, 0.2324], ["B", "1a", 0, 0, 0], ["Bi", "6k", 0.3931, 0, 0.7456]], "relaxed_in": "r²SCAN", "starting_structure": "a calculated one from the Alexandria database"}, "values": {"mean_charges_e": {"Ti": 1.07, "B": -2.04, "Bi": -1.44}, "charges_of_unlike_sites_e": {"Ti1": 0.93, "Ti2": 0.93, "Ti3": 1.15}, "mean_basin_volumes_Å3": {"Ti": 12.9, "B": 16.3, "Bi": 30.4}}, "ground_state": {"method": "r²SCAN", "program": "our DFT code", "energy_above_hull_meV_per_atom": 64, "magnetic_order": "ferrimagnetic"}, "run_times": {"this_property": ["Our DFT code, r²SCAN single point with Bader charges (17 atoms, 324 k-points, spin-polarised): 89 s on 16 vCPUs (AMD EPYC)."]}}